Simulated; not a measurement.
{"formula": "InGa2As3", "space_group": "Cc", "property": "doping limits", "method": {"name": "r²SCAN+rVV10 supercells of the charged native defects, at one k-point, corrected for their size, and set against HSE06's band edges", "program": "VASP 6.6.1, with our DFT code for the band edges and the permittivity, and pydefect 0.10.1 for the correction", "known_error": "Where two crystals' limits differed by 0.75 eV or more, the one with the lower value had reached the higher measured carrier density in 26 of 26 p-type pairs, mostly against three oxides, and 36 of 47 n-type ones, and in wide gaps the limits can be too hopeful by 0.7 eV or more."}, "notes": ["The limits are from vacancies of In, Ga and As; interstitial In, Ga and As; the antisites As on Ga, As on In, Ga on As, Ga on In, In on As and In on Ga. Net charges are in brackets, with any spin. With its electrons paired, each is taken at its usual charges, or, if it has none, at growing charges of both signs, up to one that is too great for it, and beyond 4 only as far as its ions' full charges lead. Unpaired electrons are tried where one of those states has a level for them. A listed state needn't be the defect's stable one anywhere in the gap, and at a high charge may include carriers that the host traps beside it. The supercell has 48 atoms, and its images lie 10.8 Å apart. There, at one mean-value k-point, away from Γ, VASP relaxed 68 defect structures with PBEsol, and then, with r²SCAN+rVV10, each defect's best at each charge that it held. A relaxation stops, often at its first step in the second functional, once it is predicted to gain under 4 meV more in the first or 8 meV in the second, and that gain is counted. One that runs out of steps may have up to 50 meV left. The size correction (after Kumagai and Oba) uses a static permittivity of 14.3 to 14.4 by axis.", "A limit is the Fermi level at which the first of these native defects costs nothing, and says nothing of whether a dopant dissolves or is shallow."], "caution": "The crystal's structure or ground state is in some doubt; see the notes after the results.", "values": {"host_band_gap_eV": 1.01, "p_type_limit_above_valence_band_eV": -0.77, "n_type_limit_below_conduction_band_eV": -0.55, "growth_for_these_limits": "the best for each doping"}, "structure": {"cell": {"a": 7.085, "b": 12.295, "c": 7.073, "beta": 109.27}, "sites": [["In", "4a", 0, 0.086, 0], ["Ga", "4a", 0.0003, 0.417, -0.0001], ["Ga", "4a", 0.4992, 0.246, -0.0006], ["As", "4a", 0.364, 0.4071, 0.1102], ["As", "4a", 0.3675, 0.2399, 0.6302], ["As", "4a", 0.3918, 0.0817, 0.1321]], "relaxed_in": "r²SCAN+rVV10", "starting_structure": "a calculated one from the Alexandria database"}, "ground_state": {"method": "r²SCAN+rVV10", "program": "our DFT code", "energy_above_hull_meV_per_atom": 11, "magnetic_order": "none"}, "notes_on_the_results": {"notes": ["Aligned by the mean electrostatic potential, HSE06's valence-band top lies 0.15 eV below r²SCAN+rVV10's, and its conduction-band bottom 0.23 eV above r²SCAN+rVV10's, whose gap is 0.63 eV with the supercell's settings. The chemical potentials are bounded by the crystal's competing phases, calculated in our DFT code with r²SCAN+rVV10 at 0 K. Any lower form of its own formula is ignored. These energies put the crystal 11 meV per atom above its competing phases of other formulas, which is within the functional's error, so it is taken as level with them, which narrows the chemical potentials' range or fixes them.", "p-type limit: −0.77 eV, counted from the valence-band top into the gap, and so inside the band. Only with the Fermi level there would interstitial In (3+) and As on Ga (2+) cost nothing. This is with chemical potentials, counted from the elements at 0 K, of −0.23 eV for In, −0.39 eV for Ga and −0.49 eV for As, in equilibrium with solid GaAs from the Materials Project and solid InAs from the Materials Project.", "In that growth, with the Fermi level at the valence-band top, the formation energies, in the order in which the donors would pin it, are 2.32 eV for interstitial In (3+), 1.55 eV for As on Ga (2+), 2.39 eV for interstitial Ga (3+), 1.70 eV for As on In (2+), 2.55 eV for the As vacancy (3+), 2.19 eV for interstitial Ga (2+, spin 1/2), 3.76 eV for interstitial As (3+), 2.75 eV for interstitial In (2+, spin 1/2), 1.82 eV for the As vacancy (+), 3.69 eV for interstitial As (2+, spin 1/2), 1.97 eV for As on Ga (+, spin 1/2), 1.98 eV for As on In (+, spin 1/2), 2.18 eV for interstitial Ga (+), 2.85 eV for interstitial In (+) and 3.07 eV for interstitial As (+). Where a defect costs more at a greater charge, by these energies it never takes that charge with the Fermi level in the gap. Interstitial In (3+) has 4 As at 2.60 to 2.64 Å, 2 In at 2.97 to 3.10 Å and 4 Ga at 3.04 to 3.14 Å.", "n-type limit: −0.55 eV, counted from the conduction-band bottom into the gap, and so inside the band. Only with the Fermi level there would the Ga vacancy (3−) and Ga on As (2−) cost nothing. This is with chemical potentials, counted from the elements at 0 K, of −0.17 eV for In, −0.33 eV for Ga and −0.55 eV for As, in equilibrium with solid GaAs from the Materials Project and solid InAs from the Materials Project.", "In that growth, with the Fermi level at the conduction-band bottom, the formation energies, in the order in which the acceptors would pin it, are 1.66 eV for the Ga vacancy (3−), 1.11 eV for Ga on As (2−), 1.86 eV for the In vacancy (3−), 2.47 eV for the As vacancy (3−), 3.44 eV for the As vacancy (4−, spin 1/2), 1.72 eV for In on As (2−), 1.99 eV for the As vacancy (2−, spin 1/2), 1.55 eV for Ga on As (−, spin 1/2), 1.80 eV for In on As (−, spin 1/2), 1.86 eV for the As vacancy (−), 6.12 eV for interstitial As (3−), 5.27 eV for interstitial As (2−, spin 1/2) and 3.81 eV for interstitial As (−). Where a defect costs more at a greater charge, by these energies it never takes that charge with the Fermi level in the gap. Around the Ga vacancy (3−), its 4 nearest As (at first 2.44 to 2.47 Å away) move by 0.2 to 0.4 Å inwards.", "The As vacancy (2+) is left out, since it doesn't hold that charge here, and takes electrons from the valence band or from distant atoms. Ga on In (2−), Ga on In (−), In on Ga (2−) and In on Ga (−) are left out, since each doesn't hold that charge here, and gives electrons to the conduction band or to distant atoms. Whether a defect holds a charge was tested only in PBEsol or r²SCAN, so a state that is left out might be held with the Fermi level between r²SCAN's band edge and HSE06's. Both limits lie beyond r²SCAN's own band edges, so such a state could pin the Fermi level sooner. A hole or an electron in a wide orbital that is made of a band's own states is taken to move with that band's edge from r²SCAN to HSE06. The formation energies above include that change, which is 0.30 eV for interstitial Ga (3+), 0.15 eV for interstitial In (2+, spin 1/2), 0.23 eV for interstitial As (2−, spin 1/2) and 0.15 eV for Ga on As (−, spin 1/2). Far inside a band, a charge state that wasn't calculated can form first. So may one that the defect doesn't hold at the band's edge. Such a limit can therefore be too hopeful, by up to about 1 eV.", "The remaining notes are on the crystal's structure and ground state.", "At its size, the gap in r²SCAN+rVV10 is typically 20 to 40% too narrow, by our tests, and can be under half the real one."]}, "run_times": {"this_property": ["Our DFT code, r²SCAN single point, 2 runs (12 atoms): 11 s (36 k-points) and 29 s (135 k-points) on 4 vCPUs (AMD EPYC).", "Our DFT code, r²SCAN single point with band energies (12 atoms, 100 k-points, bands at 150 k-points): 32 s on 16 vCPUs (AMD EPYC).", "Our DFT code, r²SCAN single point with band energies, 2 runs (12 atoms): 19 s (4×4×4 k-mesh, bands at 4 k-points) and 25 s (100 k-points, bands at 5 k-points) on 4 vCPUs (AMD EPYC).", "Our DFT code, HSE06 single point with band energies (12 atoms, 4×4×4 k-mesh, bands at 2 k-points): 3.1 min on 16 vCPUs (AMD EPYC).", "Our DFT code, r²SCAN DFPT Γ-point phonons, permittivity and Born charges with their ground state (12 atoms, 135 k-points, further k-points of its own for the field's response): 3.8 min on 16 vCPUs (AMD EPYC).", "pydefect, finite-size charge corrections, 97 runs: 2 to 3 s each on 4 vCPUs, summing to 3.7 min.", "Its runs, timed or not, include those on the perfect crystal, and any on an element, but not those behind its hull of competing phases."]}}